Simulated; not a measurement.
{"formula": "Sc5Si2Bi2", "space_group": "Cmce", "property": "orbital make-up of the electronic states", "method": {"name": "r²SCAN, with Löwdin's projections of the states", "program": "our DFT code", "known_error": "In our tests on 61 crystals, our DFT code and VASP agreed within 0.05 eV on a centre and 1 point on a share nine times in ten, but another choice of orbitals often changes a share by 10 to 60% of itself, and typically moves a centre by 0.1 eV, or by 0.3 for an early metal's d and 0.7 for a metal's p."}, "notes": ["Our DFT code projects the states on free atoms' orbitals, made orthogonal by Löwdin's method, and our own script averages over energy, so counts and shares are approximate.", "A shell's centre is the mean energy of the middle 80% of its filled states, over all its element's atoms, and its marks are the means around their 10% and 90% points. Its count includes its share of the bonds, so a formally empty shell has one too.", "Energies are from the Fermi level, and states are counted down to −17 eV. A shell may have gaps between its marks, so its centre is a mean and needn't be a level. Weight in a distant band can pull a mark far out, and the centre too.", "Densities of states are of both spins, and are converged to about 5%, except beside narrow peaks and in dips. Those at the Fermi level are averaged over about 0.1 eV, so beside a steep edge they take in its tail.", "The rest of the states lies in shells that aren't named, such as most elements' outer s, or in no orbital, as between the atoms. Most metals' empty p shells aren't projected on, so their neighbours' counts and shares take in part of that weight.", "The d shell of Sc is wide enough to take in part of the neighbours' states, so its weight in the filled states and at the Fermi level can be too high.", "These states are calculated without spin–orbit coupling, which would split Bi 6p."], "structure": {"cell": {"a": 14.485, "b": 7.436, "c": 7.45}, "sites": [["Sc", "4a", 0, 0, 0], ["Sc", "16g", 0.1197, 0.1632, 0.3354], ["Si", "8f", 0, 0.1334, 0.6315], ["Bi", "8d", 0.2071, 0, 0]], "relaxed_in": "r²SCAN", "starting_structure": "a calculated one from the Alexandria database"}, "values": {"filled_shells": {"Sc 3d": {"electrons_per_atom": 1.9, "centre_eV": -2.05, "lower_mark_eV": -5.7, "upper_mark_eV": -0.4}, "Si 3p": {"electrons_per_atom": 3.3, "centre_eV": -2.79, "lower_mark_eV": -4.9, "upper_mark_eV": -1.3}, "Bi 6s": {"electrons_per_atom": 1.7, "centre_eV": -11.4, "lower_mark_eV": -12.0, "upper_mark_eV": -9.6}, "Bi 6p": {"electrons_per_atom": 4.0, "centre_eV": -2.88, "lower_mark_eV": -4.5, "upper_mark_eV": -1.3}}, "states_at_the_fermi_level_per_eV_per_atom": 0.57, "mean_states_per_eV_per_atom_in_ranges_from_the_fermi_level": {"−1.5 to 0 eV": 0.43, "−0.3 to 0 eV": 0.4, "0 to 0.3 eV": 0.91, "0 to 1.5 eV": 0.83}, "shares_at_the_fermi_level_percent": {"Sc 3d": 88, "Bi 6p": 2, "Si 3p": 2, "the rest": 8}, "states_at_the_fermi_level_per_eV_per_atom_of_its_element": {"Sc 3d": 0.9, "Si 3p": 0.054, "Bi 6s": 0.005, "Bi 6p": 0.058}}, "ground_state": {"method": "r²SCAN", "program": "our DFT code", "energy_above_hull_meV_per_atom": 0, "magnetic_order": "none"}, "notes_on_the_results": {"notes": ["Within 1.5 eV of the Fermi level the density of states, per eV and atom and averaged over about 0.1 eV, is highest (1.08) at +0.30 eV. It stays above half of that from −0.03 to +0.97 eV. Within 1.5 eV of the Fermi level it is lowest (0.16) at −0.40 eV."]}, "run_times": {"this_property": ["Our DFT code, r²SCAN single point with density of states (18 atoms, 180 k-points, 900-point k-mesh for the density of states): 70 s on 16 vCPUs (AMD EPYC)."]}}